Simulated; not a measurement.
{"formula": "Ta3PdAu", "space_group": "I4mm", "property": "electric field gradients and quadrupole couplings", "method": {"name": "r²SCAN", "program": "our DFT code", "known_error": "These runs use's own PAW data, which differ from the ground state's."}, "notes": ["The gradients are for atoms at rest. Vzz is the tensor's principal value of largest size. A coupling is the size of eQVzz/h, for the isotope's tabulated quadrupole moment Q (Stone, IAEA, INDC(NDS)-0833, 2021). A site's number counts its element's sites in the structure's order.", "Spin–orbit coupling is left out, which can move the gradients at and beside Ta and Au. In our tests it moved some heavy elements' by next to nothing, and Bi's in Bi₂Se₃ by over half."], "caution": "Some of these results are doubtful; see the notes after them.", "structure": {"cell": {"a": 3.338, "c": 15.355}, "sites": [["Ta", "2a", 0, 0, 0], ["Ta", "2a", 0, 0, 0.2081], ["Ta", "2a", 0, 0, 0.6021], ["Pd", "2a", 0, 0, 0.7993], ["Au", "2a", 0, 0, 0.4008]], "relaxed_in": "r²SCAN", "starting_structure": "a guess, made by putting other elements into another crystal's structure, and relaxing or resizing it with learned potentials"}, "values": {"sites": {"Ta1": {"Vzz_1e21_V_per_m2": 5.14, "asymmetry": 0.0, "isotope": "181Ta", "quadrupole_coupling_size_MHz": 394, "highest_NQR_line_MHz": 84.5}, "Ta2": {"Vzz_1e21_V_per_m2": 2.95, "asymmetry": 0.0, "isotope": "181Ta", "quadrupole_coupling_size_MHz": 226, "highest_NQR_line_MHz": 48.5}, "Ta3": {"Vzz_1e21_V_per_m2": 17.0, "asymmetry": 0.0, "isotope": "181Ta", "quadrupole_coupling_size_MHz": 1301, "highest_NQR_line_MHz": 279}, "Pd": {"Vzz_1e21_V_per_m2": -6.15, "asymmetry": 0.0, "isotope": "105Pd", "quadrupole_coupling_size_MHz": 98.2, "highest_NQR_line_MHz": 29.5}, "Au": {"Vzz_1e21_V_per_m2": -12.2, "asymmetry": 0.0, "Vzz_axis": "along c (towards a neighbouring Ta)", "isotope": "197Au", "quadrupole_coupling_size_MHz": 161, "highest_NQR_line_MHz": 80.6}}}, "ground_state": {"method": "r²SCAN", "program": "our DFT code", "energy_above_hull_meV_per_atom": 0, "magnetic_order": "none"}, "notes_on_the_results": {"notes": ["By Löwdin's projections in our DFT code, Au's d orbitals hold 9.53 electrons, and dxy + dx²−y² − (dxz + dyz)/2 − dz² is +0.05, with z along the axis of Vzz. These counts move charge from anions to cations, so they compare only between sites with like neighbours, and to about 0.03 electron. A positive imbalance makes Vzz more positive, but uneven p orbitals, which aren't counted, often outweigh it.", "The gradient at Pd is what is left of large parts that cancel. In our repeats of gradients over 0.3 × 10²¹ V/m² that passed our other checks, our DFT code's and VASP's sizes differed by over a quarter at 3 of 36 sites of Pd.", "The gradient at Au is less sure than the known error says. Those of linear gold(I) were 11 to 38% too small, and those of square-planar gold(III) up to 1.9 mm/s off, most of all where the measured one is near zero.", "At Ta1, Ta2, Ta3 and Pd, a coarser mesh of k-points may change the gradient by up to a quarter, or by 0.04 × 10²¹ V/m² where it is small."]}, "run_times": {"this_property": ["Our DFT code, r²SCAN single point with electric field gradients (5 atoms, 4,608 k-points): 1.8 min on 4 vCPUs (Intel Xeon).", "Our DFT code, r²SCAN single point with electric field gradients on a coarser k-mesh as a check (5 atoms, 2,352 k-points): 56 s on 4 vCPUs (Intel Xeon).", "Our DFT code, r²SCAN single point (5 atoms, 1,125 k-points): 20 s on 4 vCPUs (AMD EPYC).", "Together these used 12 vCPU-minutes."]}}